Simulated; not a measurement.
{"formula": "Mg2Ga2SeS4", "space_group": "P-3m1", "property": "point defect", "of": {"defect": "N on S's site", "site": ["S", "2d", "1/3", "2/3", 0.3971]}, "method": {"name": "DD-RSH-CAM supercell at one k-point, with the atoms held where r²SCAN+rVV10 left them after a search in PBEsol, and corrected for its size", "program": "VASP 6.6.1, with our DFT code for the band gap and the permittivities, and pydefect 0.10.1 for the correction", "known_error": "Four deep acceptors' levels were 0.4 to 1.2 eV deeper than measured."}, "notes": ["Charges from +1 to −1 were calculated, in a supercell of 63 atoms whose images lie 9.9 Å apart. There, at one mean-value k-point, away from Γ, VASP relaxed eleven defect structures with PBEsol, and then, with r²SCAN+rVV10, the best at each charge that the defect held. A relaxation stops, often at its first step in the second functional, once it is predicted to gain under 4 meV more in the first or 8 meV in the second, and that gain is counted. One that runs out of steps may have up to 50 meV left. The size correction (after Kumagai and Oba) uses a static permittivity of 7.3 to 10.8 by axis. Of two sites it is on the one that is lowest at a charge of −1, by 0.07 eV in PBEsol. Its other charges were started only there, and on another site its levels may differ.", "Only the nearest neighbours are listed, so longer bonds may be left out."], "caution": "Some of these results are doubtful; see the notes after them.", "values": {"host_band_gap_eV": 1.87, "stable_charges": [0, -1], "transition_levels": [{"charges": "0/-1", "above_valence_band_eV": null, "below_conduction_band_eV": null}]}, "structure": {"cell": {"a": 3.734, "c": 15.343}, "sites": [["Mg", "2d", "1/3", "2/3", 0.1056], ["Ga", "2d", "1/3", "2/3", 0.6661], ["Se", "1a", 0, 0, 0], ["S", "2d", "1/3", "2/3", 0.3971], ["S", "2d", "1/3", "2/3", 0.8084]], "relaxed_in": "r²SCAN+rVV10", "starting_structure": "a calculated one, made by putting other elements into a structure from the Materials Project or the Crystallography Open Database and relaxing it with the learned potential PET-OMat"}, "ground_state": {"method": "r²SCAN+rVV10", "program": "our DFT code", "energy_above_hull_meV_per_atom": 42, "magnetic_order": "none"}, "notes_on_the_results": {"notes": ["VASP then ran DD-RSH-CAM on two of the defect's structures and on the perfect cell, with the atoms held. Those are the states that were stable in r²SCAN or might become so, and the hybrid hasn't tested any other charge. The valence-band top is the perfect cell's highest level, moved by r²SCAN's step from its k-point to the true top, and the gap of 1.9 eV is DD-RSH-CAM's by our DFT code. DD-RSH-CAM's share of exact exchange falls from 100% at short range to 18% at long range, which is the inverse of the crystal's electronic permittivity, and is half way between at 0.4 Å.", "A carrier that is widely spread in r²SCAN isn't shown to be localised in the hybrid. In so small a cell its exchange with itself and the size correction then make its level too deep, so that isn't settled. In our tests such acceptors came out 0.15 to 0.35 eV deeper than measured.", "As the Fermi level rises through the gap, the defect's charge goes from 0 to −1. (0/−1) isn't settled, and came out 0.55 eV above the valence-band top and 1.32 eV below the conduction-band bottom. No positive state was found to be stable in the gap.", "Counting from the valence-band top, the study from r²SCAN+rVV10's energies, in HSE06's gap of 1.3 eV, has (0/−1) shallow, about 0.16 eV from the valence-band top by a hydrogen-like model.", "At a charge of −1, it has 3 Ga at 1.93 Å, where S had 3 Ga at 2.36 Å, and lies 0.4 Å off the site. At a charge of 0, with one unpaired electron and 94% of the atoms' spin on seven Se, it has 3 Ga at 1.93 Å, where S had 3 Ga at 2.36 Å, and lies 0.3 Å off the site.", "The remaining notes are on the crystal's structure and ground state.", "At its size, the gap in r²SCAN+rVV10 is typically 20 to 40% too narrow, by our tests, and can be under half the real one."]}, "run_times": {"this_property": ["Our DFT code, r²SCAN DFPT permittivity and Born charges with their ground state (9 atoms, 144 k-points, 432-point k-mesh for the density and further k-points of its own for the field's response): 70 s on 4 vCPUs (AMD EPYC 9R45).", "Our DFT code, RPA@r²SCAN dielectric matrix at one q-point with its ground state (9 atoms, 9 k-points, 773 empty bands, 150 eV screening cutoff): 56 s on 16 vCPUs (Intel Xeon).", "Our DFT code, DD-RSH-CAM single point (9 atoms, 98 k-points): 34 s on 16 vCPUs (Intel Xeon).", "Our DFT code, r²SCAN single point (9 atoms, 72 k-points): 4 s on 4 vCPUs (Intel Xeon 6975P-C).", "Our DFT code, r²SCAN single point (9 atoms, 300 k-points): 3 s on 16 vCPUs (AMD EPYC).", "Our DFT code, r²SCAN single point with band energies, 3 runs (9 atoms, 144 k-points): from 10 s (bands at 4 k-points) to 38 s (bands at 95 k-points) on 4 vCPUs, summing to 61 s.", "Our DFT code, HSE06 single point (9 atoms, 98 k-points): 23 s on 16 vCPUs (Intel Xeon).", "Our DFT code, r²SCAN DFPT Γ-point phonons, permittivity and Born charges with their ground state (9 atoms, 144 k-points, 432-point k-mesh for the density and further k-points of its own for the field's response): 3.1 min on 4 vCPUs (Intel Xeon 6975P-C).", "pydefect, finite-size charge corrections, 11 runs: 1 to 3 s each on 4 vCPUs, summing to 23 s.", "Its runs, timed or not, include those on the perfect crystal, and the semilocal search for the defect's structures."]}}